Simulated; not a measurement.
{"formula": "HfFe4Ga", "space_group": "F-43m", "property": "magnetic moments under pressure", "method": {"name": "r²SCAN, from cells of slightly less and more volume with the shape and atoms relaxed, at 0 K", "program": "dft", "known_error": "In our tests of r²SCAN on three strongly magnetic metals, the net moment's fall with pressure was within 12% of the measured one in two of them, but three times too small in YFe₂, and in 29 crystals whose d ln m/d ln V was 1 or more, another meta-GGA found no magnetic order in half, and typically differed by a factor of two in the rest."}, "notes": ["The values leave out spin–orbit coupling.", "The remaining notes are on the crystal's structure and ground state.", "r²SCAN puts the magnetic metals Cr, Fe and Co too low in energy beside many of their compounds, so one that has been made can seem unstable, most of all where that element is among its competing phases.", "r²SCAN can give a metal moments that are too large, or that the real one lacks, and can choose the wrong order."], "values": {"log_moment_slope_with_log_volume": 1.86, "hydrostatic_bulk_modulus_GPa": 106}, "structure": {"cell": {"a": 6.869}, "sites": [["Hf", "4a", 0, 0, 0], ["Fe", "16e", 0.6253, 0.6253, 0.6253], ["Ga", "4c", 0.25, 0.25, 0.25]], "relaxed_in": "r²SCAN", "starting_structure": "a calculated one from the Alexandria database"}, "ground_state": {"method": "r²SCAN", "program": "dft", "energy_above_hull_meV_per_atom": 88, "magnetic_order": "ferrimagnetic"}, "notes_on_the_results": {"notes": ["With 2% less and more volume (steps of 0.02 in ln V), and the shape and atoms relaxed, in the same magnetic order, the pressure changes by +2.41 and −1.84 GPa, which is a bulk modulus of 106 GPa.", "The integral of the spin density's size, which is 1.83 μB per atom, changes by −3.58% when squeezed and by +3.86% when stretched, so d ln m/d ln V is 1.86. The net moment changes by −0.285 and +0.390 μB per formula unit."]}, "run_times": {"this_property": ["r²SCAN relaxation in a fixed cell, 3 runs (6 atoms, 10×10×10 k-mesh, spin-polarised, 3 steps): 12 to 14 s each on 16 vCPUs (AMD EPYC), summing to 39 s."]}}